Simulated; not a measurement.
{"material": "amorphous SiO₂/largely crystalline HfO₂ with an oxide layer of 75% Tb and 25% Y", "family": "dipole layers between amorphous silica and largely crystalline hafnia", "design": {"dopant": "Tb", "codopant": "Y", "share": 25}, "added_cations_1e14_per_cm2": {"Tb": 5.44, "Y": 1.81}, "method": "Learned potentials made this structure. NEP89 quenched the two films, and PET-MAD relaxed them, and then, with every mass set to 25 u, melted the middle of the stack at 5000 K, held it at 3200 K for 4.5 ps, cooled it to 1400 K in 9 ps and then to 100 K, and relaxed it. r²SCAN in our DFT code at 500 eV (PAW, Γ point, dipole correction) then relaxed it for up to 12 steps, towards 0.12 eV/Å. Atoms tagged 0 stayed where the potentials put them, and those tagged 2 moved as one body. The undoped stacks' and crystalline oxides' values were calculated beforehand in our DFT code, with the same PAW files. A threshold shift is the vacuum step of a blank, which is the same stack with a layer of HfO₂, less this stack's. The learned potential is poor for open 4f shells, so it melted Y in place of Tb, and only the DFT relaxation tells the two apart. There Tb is trivalent, with its 4f electrons held in the core, so their levels are left out of the gap.", "check_against_measurements": "This method missed its check: for six elements, differences between mean shifts were 0.32 V off, where 0.25 was allowed and predicting no change gives 0.44. That supports a large change's direction, and not its size. The other quantities are unchecked. No measured shift was compared for Tb. Measured with Y alone, in other stacks: −0.14 V for 0.1 nm of its oxide, and −0.22 V for 0.7 nm (Zheng et al., IEEE Transactions on Electron Devices, 2022).", "limits": "There is no silicon channel, gate metal or fixed charge, and the layer was put at the interface by hand. The potentials have no explicit long-range electrostatics. PET-MAD's energies favour large dipoles more than r²SCAN's do, so it probably exaggerates differences between layers. The slab's free faces can set its gap. The melt's height is fixed by an assumed volume for each oxide, which the added thickness mostly repeats.", "note": "This is one small glass. Its step scatters from glass to glass by 0.6 to 1.2 V, depending on the layer, so only the mean of many is a prediction. A state's shares are as our DFT code divides it among the atoms, and another division would give other shares.", "caution": "Some of these results are doubtful; see the notes after them.", "zero_of_the_shifts": "The blank only adds HfO₂ to HfO₂, which should shift nothing, yet its vacuum step lies 0.26 ± 0.05 V from that of the stack with no layer, for an unknown cause. So the zero of these shifts is unsure by about that much, and those from the blank were mostly more negative than the measured ones.", "threshold_shift_of_all_cells_V": {"mean": -0.45, "standard_error": 0.07, "cells": 126, "mean_from_the_stack_with_no_layer": -0.193}, "r2SCAN": {"vacuum_step_hafnia_less_silica_eV": -0.492, "slab_gap_eV": 4.257, "highest_filled_state_shares": {"O": 0.96, "Si": 0.0, "Hf": 0.04, "Tb": 0.0, "Y": 0.0}, "lowest_empty_state_shares": {"O": 0.42, "Si": 0.0, "Hf": 0.53, "Tb": 0.05, "Y": 0.0}, "threshold_shift_V": -0.476, "largest_force_left_eV_per_angstrom": 0.062, "dopants": {"Tb": {"effective_coordination_number": 5.52, "oxygen_bond_angstrom": 2.28, "share_of_its_oxygens_on_Si": 0.27, "share_of_its_oxygens_on_Hf": 0.81}, "Y": {"effective_coordination_number": 6.03, "oxygen_bond_angstrom": 2.278, "share_of_its_oxygens_on_Si": 0.23, "share_of_its_oxygens_on_Hf": 0.85}}, "Si_O_Si_bridges": 43, "oxygens_on_one_Si": 10, "O_O_bonds": 0}, "structure_from_the_learned_potentials": {"cell_angstrom": [10.5, 10.5, 30.0], "elements": "O O O Si O O Si O O Si Si Si O O Si Si O Si O Si O Si Si Si O O Si O Si O O O Si Si O O Si O O Si O O Si O O O O O O O O O O Si O Si Si O O Si O O O O O O O O Si O O O O Hf Hf O O O O O O O O Hf Hf O O Hf O O O Hf O O O O Hf Hf O O O O Hf O Hf O O O Hf O Hf Hf O O O O O Hf Hf Hf O O O Hf Hf O O Hf O Hf O O O Hf O Hf O O O O Hf O Hf O O O O O O O Tb O O Tb O O Tb Tb O Tb Tb Y Y O", "tags": "01101111001111000100001000001101110101111011110100001100111001111000101021211221222121121211111111222211122221221211122112212211122222112112221111111111111111111111", "positions_angstrom": [[9.99, 1.163, 5.695], [6.594, 1.403, 11.147], [3.886, 0.391, 14.451], [6.334, 0.602, 7.485], [10.075, 8.236, 9.657], [7.609, 3.033, 15.544], [7.923, 2.026, 14.286], [9.129, 7.918, 12.028], [8.33, 4.993, 8.187], [7.31, 4.896, 9.451], [1.098, 2.858, 9.183], [4.317, 8.776, 10.128], [5.552, 9.543, 10.868], [0.427, 3.714, 10.357], [10.016, 8.405, 8.075], [2.273, 7.023, 7.305], [2.165, 5.665, 6.407], [8.347, 6.438, 11.788], [5.89, 4.426, 8.771], [10.462, 2.546, 6.484], [2.137, 4.033, 8.476], [7.879, 7.685, 6.261], [4.286, 4.368, 12.389], [8.198, 4.75, 6.57], [9.816, 9.944, 7.575], [5.176, 10.099, 6.933], [4.969, 8.501, 7.155], [7.59, 0.715, 6.466], [6.98, 2.907, 11.548], [7.393, 6.215, 10.445], [8.616, 7.689, 7.699], [5.673, 3.796, 11.786], [0.495, 4.847, 11.525], [9.633, 9.075, 10.953], [2.608, 6.528, 8.83], [7.782, 3.608, 10.343], [9.007, 10.452, 6.25], [1.027, 4.313, 12.919], [3.488, 4.903, 11.062], [6.835, 10.469, 10.461], [3.703, 3.18, 13.339], [3.49, 7.952, 6.71], [2.485, 10.347, 13.84], [7.588, 6.305, 13.198], [8.308, 9.988, 10.92], [1.37, 0.761, 14.598], [8.546, 9.016, 5.498], [9.475, 5.333, 11.685], [6.987, 0.029, 8.85], [0.841, 7.789, 7.354], [8.214, 6.169, 5.728], [1.482, 3.083, 6.123], [3.749, 7.497, 10.979], [10.369, 0.464, 15.237], [6.249, 7.796, 6.417], [5.566, 3.624, 7.372], [2.807, 6.256, 10.428], [2.301, 8.793, 14.302], [1.762, 1.532, 9.923], [2.477, 4.132, 6.891], [10.492, 2.224, 8.067], [7.797, 3.003, 12.967], [2.99, 9.737, 9.925], [0.442, 10.01, 11.17], [4.686, 5.573, 13.398], [5.664, 2.043, 7.685], [4.088, 3.887, 6.744], [4.992, 8.235, 8.744], [1.916, 0.148, 10.782], [6.736, 4.058, 6.324], [1.312, 6.192, 11.039], [9.41, 3.754, 6.14], [3.545, 0.506, 22.488], [1.346, 7.617, 19.344], [2.132, 5.763, 22.973], [4.57, 8.841, 16.46], [2.976, 8.649, 20.02], [8.753, 2.264, 24.453], [8.755, 9.26, 24.454], [1.898, 6.032, 20.722], [1.017, 0.513, 22.688], [6.268, 4.014, 22.688], [0.696, 9.264, 24.5], [9.117, 5.685, 17.516], [10.049, 0.512, 24.08], [10.282, 6.73, 14.987], [4.749, 0.877, 19.887], [2.134, 9.263, 22.974], [10.186, 4.244, 16.653], [8.754, 5.764, 24.455], [7.332, 2.247, 20.802], [8.28, 3.957, 20.195], [2.074, 2.546, 20.881], [0.302, 6.854, 17.66], [7.4, 5.768, 20.883], [2.601, 1.367, 18.232], [6.175, 7.663, 17.389], [6.655, 0.398, 19.992], [8.797, 7.507, 22.496], [3.503, 9.261, 24.446], [8.797, 0.508, 22.497], [0.695, 2.264, 24.501], [5.783, 10.069, 15.285], [5.302, 6.346, 16.019], [1.022, 4.244, 20.379], [6.269, 0.515, 22.688], [3.544, 4.01, 22.49], [1.016, 4.013, 22.685], [4.797, 7.513, 24.075], [7.743, 4.166, 18.274], [7.385, 9.264, 22.981], [2.132, 2.264, 22.973], [7.41, 9.118, 20.845], [5.943, 2.263, 24.501], [4.77, 6.556, 18.63], [7.213, 1.155, 18.302], [5.098, 3.751, 15.846], [4.796, 0.512, 24.074], [10.049, 4.012, 24.079], [3.808, 2.376, 15.158], [7.838, 6.294, 16.08], [1.018, 7.512, 22.687], [6.27, 7.514, 22.69], [3.554, 2.428, 19.527], [4.797, 4.013, 24.074], [5.944, 5.762, 24.502], [2.217, 4.088, 18.785], [1.089, 7.924, 15.953], [1.848, 8.787, 17.638], [7.384, 2.264, 22.98], [3.502, 2.261, 24.444], [3.504, 5.764, 24.445], [0.697, 5.762, 24.5], [10.049, 7.512, 24.079], [5.106, 1.266, 16.508], [8.629, 7.447, 20.361], [3.546, 7.509, 22.489], [7.247, 9.032, 16.24], [4.953, 3.463, 18.481], [8.794, 4.011, 22.497], [7.384, 5.764, 22.982], [5.943, 9.265, 24.501], [6.432, 2.665, 17.303], [9.768, 5.587, 19.806], [10.054, 3.072, 19.626], [5.881, 8.598, 13.975], [7.878, 7.213, 18.525], [10.333, 8.43, 20.152], [6.81, 0.898, 14.202], [2.44, 6.367, 15.725], [4.15, 7.417, 14.459], [10.282, 0.977, 16.721], [2.332, 3.342, 16.038], [0.954, 4.838, 14.95], [5.664, 9.067, 18.962], [10.144, 9.346, 15.165], [3.85, 5.091, 17.251], [4.827, 7.608, 20.484], [9.374, 1.324, 14.277], [0.732, 2.56, 17.652], [8.388, 7.946, 14.611], [6.575, 5.021, 14.704], [3.671, 9.905, 18.221], [2.561, 0.227, 12.267]]}, "structure_after_r2SCAN": {"cell_angstrom": [10.5, 10.5, 30.0], "elements": "O O O Si O O Si O O Si Si Si O O Si Si O Si O Si O Si Si Si O O Si O Si O O O Si Si O O Si O O Si O O Si O O O O O O O O O O Si O Si Si O O Si O O O O O O O O Si O O O O Hf Hf O O O O O O O O Hf Hf O O Hf O O O Hf O O O O Hf Hf O O O O Hf O Hf O O O Hf O Hf Hf O O O O O Hf Hf Hf O O O Hf Hf O O Hf O Hf O O O Hf O Hf O O O O Hf O Hf O O O O O O O Tb O O Tb O O Tb Tb O Tb Tb Y Y O", "tags": "01101111001111000100001000001101110101111011110100001100111001111000101021211221222121121211111111222211122221221211122112212211122222112112221111111111111111111111", "positions_angstrom": [[9.99, 1.163, 5.695], [6.632, 1.415, 11.161], [4.013, 0.563, 14.294], [6.334, 0.602, 7.485], [10.104, 8.253, 9.649], [7.678, 3.216, 15.451], [8.07, 2.209, 14.221], [9.165, 7.965, 11.98], [8.33, 4.993, 8.187], [7.31, 4.896, 9.451], [1.095, 2.875, 9.161], [4.323, 8.803, 10.115], [5.555, 9.573, 10.853], [0.405, 3.727, 10.316], [10.016, 8.405, 8.075], [2.273, 7.023, 7.305], [2.165, 5.665, 6.407], [8.354, 6.501, 11.714], [5.89, 4.426, 8.771], [10.462, 2.546, 6.484], [2.137, 4.033, 8.476], [7.879, 7.685, 6.261], [4.321, 4.426, 12.33], [8.198, 4.75, 6.57], [9.816, 9.944, 7.575], [5.176, 10.099, 6.933], [4.969, 8.501, 7.155], [7.59, 0.715, 6.466], [7.011, 2.932, 11.524], [7.372, 6.245, 10.399], [8.616, 7.689, 7.699], [5.684, 3.784, 11.751], [0.472, 4.86, 11.478], [9.673, 9.123, 10.926], [2.608, 6.528, 8.83], [7.8, 3.604, 10.299], [9.007, 10.452, 6.25], [0.956, 4.297, 12.866], [3.531, 4.932, 10.989], [6.852, 10.489, 10.462], [3.664, 3.302, 13.293], [3.49, 7.952, 6.71], [2.599, 10.519, 13.727], [7.6, 6.411, 13.114], [8.34, 10.02, 10.888], [1.53, 0.945, 14.539], [8.546, 9.016, 5.498], [9.467, 5.394, 11.566], [6.987, 0.029, 8.85], [0.841, 7.789, 7.354], [8.214, 6.169, 5.728], [1.482, 3.083, 6.123], [3.734, 7.544, 10.984], [10.499, 0.65, 15.128], [6.249, 7.796, 6.417], [5.566, 3.624, 7.372], [2.818, 6.282, 10.422], [2.392, 8.961, 14.124], [1.788, 1.557, 9.846], [2.477, 4.132, 6.891], [10.492, 2.224, 8.067], [7.88, 3.144, 12.887], [3.003, 9.755, 9.864], [0.484, 10.051, 11.134], [4.748, 5.666, 13.276], [5.664, 2.043, 7.685], [4.088, 3.887, 6.744], [4.992, 8.235, 8.744], [1.946, 0.192, 10.71], [6.736, 4.058, 6.324], [1.335, 6.2, 11.049], [9.41, 3.754, 6.14], [3.589, 0.902, 22.279], [1.446, 7.983, 19.134], [2.176, 6.159, 22.764], [4.65, 9.011, 16.255], [3.07, 8.999, 19.795], [8.797, 2.661, 24.243], [8.799, 9.656, 24.245], [1.925, 6.402, 20.505], [1.061, 0.91, 22.478], [6.312, 4.411, 22.479], [0.739, 9.66, 24.29], [9.196, 5.962, 17.349], [10.093, 0.909, 23.871], [10.31, 6.893, 14.912], [4.836, 1.162, 19.685], [2.177, 9.659, 22.764], [10.214, 4.446, 16.557], [8.798, 6.161, 24.246], [7.354, 2.624, 20.6], [8.297, 4.342, 20.021], [2.09, 2.881, 20.688], [0.422, 7.095, 17.503], [7.425, 6.172, 20.678], [2.666, 1.63, 18.078], [6.237, 7.867, 17.217], [6.744, 0.746, 19.833], [8.84, 7.904, 22.286], [3.547, 9.657, 24.237], [8.841, 0.905, 22.288], [0.739, 2.66, 24.292], [5.881, 10.249, 15.136], [5.356, 6.521, 15.852], [1.066, 4.603, 20.188], [6.313, 0.912, 22.478], [3.588, 4.406, 22.281], [1.06, 4.409, 22.476], [4.841, 7.909, 23.866], [7.753, 4.473, 18.094], [7.429, 9.66, 22.771], [2.175, 2.66, 22.763], [7.469, 9.47, 20.636], [5.987, 2.66, 24.292], [4.838, 6.81, 18.463], [7.341, 1.422, 18.132], [5.118, 3.899, 15.712], [4.84, 0.908, 23.864], [10.093, 4.409, 23.87], [3.803, 2.521, 15.117], [7.863, 6.509, 15.939], [1.062, 7.909, 22.478], [6.314, 7.911, 22.48], [3.597, 2.692, 19.38], [4.841, 4.409, 23.865], [5.987, 6.159, 24.293], [2.268, 4.373, 18.622], [1.168, 8.114, 15.778], [1.962, 9.058, 17.387], [7.427, 2.66, 22.77], [3.546, 2.658, 24.234], [3.548, 6.161, 24.235], [0.74, 6.158, 24.29], [10.093, 7.908, 23.87], [5.157, 1.42, 16.42], [8.711, 7.824, 20.145], [3.59, 7.905, 22.279], [7.332, 9.243, 16.097], [4.994, 3.713, 18.336], [8.838, 4.408, 22.288], [7.428, 6.16, 22.772], [5.987, 9.662, 24.292], [6.477, 2.901, 17.186], [9.784, 5.921, 19.618], [10.069, 3.425, 19.491], [6.019, 8.781, 13.815], [7.973, 7.524, 18.325], [10.408, 8.8, 19.893], [7.03, 1.019, 14.126], [2.511, 6.565, 15.536], [4.246, 7.588, 14.26], [10.386, 1.091, 16.633], [2.358, 3.534, 15.976], [1.002, 4.997, 14.859], [5.751, 9.338, 18.736], [10.242, 9.547, 14.946], [3.87, 5.324, 17.106], [4.937, 7.941, 20.289], [9.568, 1.612, 14.195], [0.726, 2.754, 17.596], [8.424, 8.136, 14.463], [6.62, 5.166, 14.616], [3.794, 10.198, 17.978], [2.628, 0.376, 12.155]]}, "notes_on_the_results": {"known_limit": "Where our DFT code holds a lanthanide's 4f shell in the core, it uses pslibrary's PAW files with an added f projector. That projector was set by agreement with VASP, so a repeat in VASP isn't wholly independent. "}, "run_times": ["melt and quench of 2 cells with the learned potential PET-MAD, 64 runs (164 atoms): 2,499 to 4,549 s each on 4 vCPUs (AMD EPYC, Intel Xeon).", "r²SCAN relaxation in our DFT code, 127 runs (164 atoms): 147 to 1,082 s each on 16 vCPUs (AMD EPYC, Intel Xeon).", "HSE06 single point in our DFT code, 4 runs (164 atoms): 562 to 1,181 s each on 16 vCPUs (AMD EPYC, Intel Xeon)."]}